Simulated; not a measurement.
{"property": "capture of carriers at a defect's level", "host": "α-quartz SiO₂", "formula": "SiO2", "space_group": "P3_221", "defect": "P on a site of Si next to P on a site of Si", "symbol": "P_Si–P_Si", "level": "(-1/-2)", "method": "Every value is calculated by DFT, and not measured, in our plane-wave PAW DFT code. Each is under its method's name: the screened hybrid HSE06; DD-r²SCAN, which is r²SCAN with a share of 1/ε∞ = 0.417 of unscreened exact exchange; the middle-range hybrid HISS; or plain r²SCAN, whose gap is too narrow. The cell has 144 sites, on r²SCAN's lattice, with one mean-value k-point and smooth cutoffs centred on 510 eV (HSE06 and HISS) and 540 eV (DD-r²SCAN and r²SCAN). Each charge's start came from a search of many sites, shapes and spins in r²SCAN and HSE06, on an earlier build. HSE06 relaxed those starts. To find two states that a downhill path joins, one charge's structure is then given the other charge and relaxed. Each method relaxed both states at those spins, and followed each along the line through the minima, with closed shells kept unpolarised. Lower electronic states were searched for at both minima's structures, and not at the other points. The points take a looser SCF tolerance than the default, which moved a test's energy by under 0.2 meV. Where the carrier leaves its orbital on the defect, the difference of the two curves is extended as a straight line. Levels have Kumagai and Oba's correction (Phys. Rev. B 89, 195205), and count from that method's own band edges. The ions beyond the cell are added, as a second vibration that a point charge displaces, to the relaxation energies, Huang–Rhys factors, light, barriers and cross-sections. Cross-sections follow Alkauskas, Yan and Van de Walle (Phys. Rev. B 90, 075202), on each method's anharmonic curves. All take HSE06's electron–phonon coupling with the bands within 26 meV of the edge, uncorrected for the cell's charge, and a point charge's Sommerfeld factor at HSE06's harmonic mean mass. That analysis is by our own code. There is no spin–orbit coupling, dispersion term, vibrational entropy or narrowing of the gap by vibrations.", "lab_check": {"result": "This kind missed most of the marks that were set before it was compared with measurements. Only its levels passed. The figures are HSE06's, mostly for Si, Ge and GaN, and no gate oxide or silicon nitride was checked.", "levels": "Passed in HSE06 and DD-r²SCAN, and missed in the other two. 55 of 57 were found, and missed by 0.13 eV on average (10% of the gap), and by up to 0.67. DD-r²SCAN's missed by 0.13, HISS's by 0.18 and r²SCAN's by 0.28. Differences within a host missed by 0.14 eV, which is 90% of their mean size, though those over 0.2 eV had the right sign in 93% of pairs. The only three in oxides (Ga₂O₃ and ZnO) were all about 0.4 eV too shallow (34 to 71% of their depth). HSE06's gaps of GaN and AlN are 8% too narrow, and the other hybrids' 5 to 16% too wide. Oxides' gaps may be further off.", "relaxation_energies": "Missed. 20 were too large by 0.17 eV on average (53% of the measured mean), as an offset and not a factor, and the other hybrids' were larger still. In GaN about 0.07 eV of that comes from how the measured ones are defined. Changes within a host were good to 28%, and those over 0.1 eV had the right sign in 96% of pairs. Ten phonon energies were 37% too low, largely as they leave out the ions beyond the cell.", "light": "Missed. All 16 energies were too low, by 0.45 eV on average (17%; DD-r²SCAN's missed by 12% and HISS's by 11%) and by up to 1.3 in ZnO, though changes over 0.2 eV within a host all had the right sign. Ten widths in GaN were within 11% on average, but their order was unreliable.", "cross_sections": "Missed badly. 30 of 44 got a value. The 16 that release under three times their relaxation energy were off by a median factor of 10, and by up to 10⁵. The other 14 were off by a median factor of about 6,000, and by up to 10¹⁰ or more, nearly all too low, as were all 7 at attractive centres.", "barriers": "Missed. The cross-sections' own had a value for only 11, which missed by 0.02 eV on average, or as much as their size. Of the 16 classical barriers on the curves, 8 were under 0.1 eV, and the rest were 0.12 to 2.3 eV. So a high barrier or a small cross-section here doesn't show that the real capture is slow."}, "known_error": "A random sample, of 69 levels of 25 defects, was repeated in HSE06 in a cell about twice as large, at one k-point. In gaps over 2 eV the levels moved by 0.3% of the gap on average, the relaxation energies by 1.5% of their mean and the barriers by 5% of theirs. In narrower gaps those were 1.3%, 7% and 27%, the last mostly in a few cases. Cross-sections typically moved under twofold, but at worst by over 10⁵ (in Ge). By the later, fuller set of those repeats, about one in nine distances between the minima, and one in seven Huang–Rhys factors, moved by 10% or more. Searching 26 crossings in all coordinates changed their barriers by about 20% of their mean, and lowered 5 by over 0.1 eV. In a small cell, VASP's HSE06 repeated 172 sums of the two relaxation energies to 0.3% of their mean in the wider gaps, and to 0.5% in the narrower. In one more it ended in another electronic state, and was 55% higher. A barrier that rests on an extended curve is rough. Searching 61 defects again, with three times the random moves, found a lower state at 7 of their 183 stable charges (4%).", "definitions": "Q is the mass-weighted distance along the straight line from the higher charge's minimum (x = 0) to the lower's (x = 1). A charge's relaxation energy is its energy at the other's structure above its own minimum. Its phonon energy is from the cell's curvature along Q about that minimum, and its Huang–Rhys factor counts the phonons in its relaxation. A barrier on the curves is the least classical energy at which the two states meet, with the carrier at its band's edge. Tunnelling or a crossing off the line can make a real activation energy far lower, and a repulsive centre's field adds to it. Marcus's is (released − λ)²/4λ, for the mean relaxation energy λ, where the two are within twofold. A capture is inverted if it releases more than the final charge's relaxation energy. Light's energies are vertical ones, between the level and that band's edge. They're given where they lie in the gap and both charges keep the carrier on the defect, and don't show that it glows. A width is at half height, for a Gaussian. It takes one vibration along the line for all those in the cell, and so is narrower than they would give wherever soft and stiff ones both take part. A cross-section is for direct capture by many phonons alone, into one final structure, and is the coefficient over √(3kT/m), with the density-of-states mass. It leaves out capture through excited or hydrogen-like states, other vibrations, Auger capture and light, so a real one can be far larger. The carrier is taken to be in its band, though many oxides trap holes by themselves. A host's atom between the sites, with an empty site beside it, has sometimes just swung aside by about 1 Å, with its bonds whole. A small v is a vacancy.", "notes_with_values_in_HSE06_unless_they_name_another_method": ["Some of these results are doubtful; see the notes after them."], "band_gap_eV": {"HSE06": 7.82, "DD-r²SCAN": 10.58, "HISS": 8.97, "r²SCAN": 6.61}, "level_above_valence_band_eV": {"HSE06": 5.61, "DD-r²SCAN": 7.41, "HISS": 6.38, "r²SCAN": 4.83}, "distance_between_the_minima_u½Å": {"HSE06": 8.81, "DD-r²SCAN": 8.94, "HISS": 9.29, "r²SCAN": 8.76}, "longest_move_of_an_atom_Å": {"HSE06": 0.93, "DD-r²SCAN": 0.94, "HISS": 0.95, "r²SCAN": 0.92}, "part_of_each_relaxation_energy_from_ions_beyond_the_cell_eV": 0.33, "states": [{"charge": -1, "net_spin_μB": 1, "structure_in_HSE06": "One O lies between the sites, with 1 P at 1.49 Å, 1 Si at 2.06 Å and 5 O at 2.48 to 2.59 Å. One O lies between the sites, with 2 Si at 1.63 to 1.78 Å. One P lies 0.47 Å from a 4-fold site of Si, with 3 O at 1.49 to 1.60 Å. One P lies on a 4-fold site of Si, with 3 O at 1.58 to 1.60 Å. A 2-fold site of O is empty, 1.64 Å from the O, 3.98 Å from the O and 1.24 Å from the P. A 2-fold site of O is empty, 1.12 Å from the O, 1.51 Å from the O and 1.97 Å from the P. The two empty sites are 2.62 Å apart. Of the host's other atoms, these have drawn together: Si–Si from 3.06 to 2.53 Å.", "relaxation_energy_eV": {"HSE06": 1.75, "DD-r²SCAN": 1.89, "HISS": 1.88, "r²SCAN": 1.65}, "phonon_energy_meV": {"HSE06": 20, "DD-r²SCAN": 20, "HISS": 20, "r²SCAN": 19}, "Huang_Rhys_factor": {"HSE06": 75.0, "DD-r²SCAN": 81.0, "HISS": 79.0, "r²SCAN": 71.0}}, {"charge": -2, "net_spin_μB": 0, "structure_in_HSE06": "One O lies between the sites, with 2 Si at 1.64 to 1.76 Å. One P lies 0.38 Å from a 4-fold site of Si, with 3 O at 1.53 to 1.66 Å. One P lies 0.32 Å from a 4-fold site of Si, with 3 O at 1.63 Å. A 2-fold site of O is empty, 4.03 Å from the O, 1.34 Å from the P and 1.74 Å from the P. Of the host's other atoms, these have drawn together: Si–Si from 3.06 to 2.56 Å.", "relaxation_energy_eV": {"HSE06": 1.85, "DD-r²SCAN": 2.07, "HISS": 2.01, "r²SCAN": 1.77}, "phonon_energy_meV": {"HSE06": 25, "DD-r²SCAN": 26, "HISS": 25, "r²SCAN": 24}, "Huang_Rhys_factor": {"HSE06": 64.0, "DD-r²SCAN": 71.0, "HISS": 70.0, "r²SCAN": 62.0}}], "electron_capture": {"reaction": "P_Si–P_Si(-1) + e⁻ → P_Si–P_Si(-2)", "centre": "repulsive", "energy_released_eV": {"HSE06": 2.21, "DD-r²SCAN": 3.17, "HISS": 2.59, "r²SCAN": 1.78}, "barrier_on_the_curves_eV": {"HSE06": 0.09, "DD-r²SCAN": "not found, as the level stops moving", "HISS": "not found, as the level stops moving", "r²SCAN": 0.0}, "Marcus's_barrier_eV": {"HSE06": 0.02, "DD-r²SCAN": 0.18, "HISS": 0.05, "r²SCAN": 0.0}, "emitted_light_eV": {"HSE06": 0.36, "DD-r²SCAN": 1.1, "HISS": 0.58}, "absorbed_light_that_frees_the_carrier_eV": {"HSE06": 3.96, "DD-r²SCAN": 5.07, "HISS": 4.47, "r²SCAN": 3.43}, "doubts_on_the_cross_section": "A point charge overstates the repulsion of so heavy or weakly screened a carrier.", "direct_multiphonon_cross_section_at_300_K_cm²": {"HSE06": 2.5e-19, "r²SCAN": 2.4e-18}, "in_HSE06": {"coupling_eV_per_u½Å": 0.026, "coupling_taken_at": "P_Si–P_Si(-2)", "Sommerfeld_factor_at_300_K": 3.5e-05, "coefficient_at_300_K_cm³_per_s": 4.2e-12, "cross_section_cm²": {"150 K": 9.9e-21, "450 K": 1.1e-18}, "its_activation_energy_near_300_K_eV": 0.1}}, "hole_capture": {"reaction": "P_Si–P_Si(-2) + h⁺ → P_Si–P_Si(-1)", "centre": "attractive", "energy_released_eV": {"HSE06": 5.61, "DD-r²SCAN": 7.41, "HISS": 6.38, "r²SCAN": 4.83}, "barrier_rests_on_an_extended_curve_in": "HSE06, DD-r²SCAN and HISS", "barrier_on_the_curves_eV": {"HSE06": "over 2.5", "DD-r²SCAN": "over 2.5", "HISS": "over 2.5", "r²SCAN": "not found, as too few points count"}, "Marcus's_barrier_eV": {"HSE06": 2.02, "DD-r²SCAN": "over 2.5", "HISS": "over 2.5", "r²SCAN": 1.42}, "emitted_light_eV": {"HSE06": 3.86, "DD-r²SCAN": 5.51, "HISS": 4.5, "r²SCAN": 3.18}, "its_width_at_0_K_eV": {"HSE06": 0.56, "DD-r²SCAN": 0.57, "HISS": 0.56, "r²SCAN": 0.54}, "absorbed_light_that_frees_the_carrier_eV": {"HSE06": 7.46, "DD-r²SCAN": 9.48, "HISS": 8.39, "r²SCAN": 6.6}, "doubts_on_the_cross_section": "In HSE06 the capture releases over three times its relaxation energy, where one vibration gives far too little, and other routes usually take over. An attractive centre often captures much faster through its hydrogen-like states.", "direct_multiphonon_cross_section_at_300_K_cm²": {"HSE06": "under 1e-24", "DD-r²SCAN": "under 1e-24", "HISS": "under 1e-24"}, "in_HSE06": {"coupling_eV_per_u½Å": 0.0046, "coupling_taken_at": "P_Si–P_Si(-1)", "Sommerfeld_factor_at_300_K": 130.0}}, "agreement_between_methods": {"the_level_lies": {"in the gap's upper half": "HSE06, DD-r²SCAN, HISS and r²SCAN"}, "the_electron's_capture_is": {"inverted": "HSE06, DD-r²SCAN, HISS and r²SCAN"}, "the_hole's_capture_is": {"inverted": "HSE06, DD-r²SCAN, HISS and r²SCAN"}, "range_of_λ_among_the_hybrids_as_percent_of_its_mean": 10}, "atoms_in_HSE06": {"orbital_that_takes_the_carrier": "By Löwdin's projections at x = 0.5 and one k-point, which can make like atoms differ, it has 40% on P1 (mostly s), 28% on P2 (mostly s), 7% on O7 (mostly p) and 5% on O6 (mostly p), and 0% on the half of the atoms that is furthest from the defect.", "bonds_and_near_distances_that_change_most_Å_from_-1_to_-2": ["P1–P2 2.62 → 2.91", "Si1–O1 2.062 → 1.826", "O7–P1 1.602 → 1.661", "O3–P2 1.575 → 1.631", "Si3–O4 1.649 → 1.599", "O6–P1 1.597 → 1.646", "Si1–O8 1.704 → 1.751"], "columns": "atom | place at x = 0, in Å from the defect's middle | move to x = 1, in Å | moments at x = 0 and 1, in μB | Bader charges likewise", "nearest_atoms": ["O1 | 0.42 -0.02 0.39 | 0.12 0.18 -0.07 | 0.04 0.00 | -1.55 -1.60", "O2 | 2.63 0.02 -0.74 | 0.02 -0.04 -0.14 | 0.00 0.00 | -1.65 -1.65", "P1 | -0.57 -0.09 -0.72 | 0.02 0.24 -0.04 | 0.41 0.00 | 2.84 2.41", "P2 | -2.58 0.02 0.95 | -0.15 -0.39 0.15 | 0.23 0.00 | 2.63 2.35", "O3 | -3.71 0.49 -0.05 | 0.04 -0.20 -0.02 | 0.01 0.00 | -1.64 -1.63", "O4 | -3.13 -1.33 1.56 | -0.81 0.27 0.36 | 0.02 0.00 | -1.63 -1.65", "O5 | -2.70 1.06 2.15 | 0.14 -0.10 -0.13 | 0.07 0.00 | -1.61 -1.63", "O6 | -0.03 -0.85 -2.02 | -0.05 -0.02 0.06 | 0.10 0.00 | -1.63 -1.64", "O7 | -0.81 1.37 -1.34 | 0.45 0.19 -0.28 | 0.05 0.00 | -1.62 -1.62", "Si1 | 2.43 -0.16 0.87 | -0.12 0.07 -0.13 | 0.00 0.00 | 3.32 3.32", "Si2 | 4.42 0.10 -0.67 | -0.01 -0.01 -0.04 | 0.00 0.00 | 3.33 3.33", "O8 | 4.13 -0.25 0.95 | -0.08 0.08 -0.05 | 0.00 0.00 | -1.66 -1.66", "Si3 | -4.05 -2.05 2.73 | -0.33 -0.11 0.28 | 0.00 0.00 | 3.35 3.34", "O9 | -5.00 -0.97 3.43 | -0.31 -0.38 0.61 | 0.00 0.00 | -1.68 -1.67"]}, "curves_in_HSE06": {"columns": "x | Q in u½Å | the cell's energy in eV above its own minimum, of P_Si–P_Si(-1) | of P_Si–P_Si(-2). Brackets mark a point that the curve leaves out, as one charge's electrons are changing their state there or before it, and a dash one that wasn't obtained.", "points": ["-0.65 | -5.70 | 2.609 | 3.836", "-0.50 | -4.36 | 1.417 | 2.770", "-0.35 | -3.05 | 0.625 | 2.086", "-0.23 | -2.02 | 0.249 | 1.769", "0.00 | 0.00 | 0.000 | 1.517", "0.12 | 1.10 | 0.046 | 1.455", "0.25 | 2.20 | 0.150 | 1.349", "0.38 | 3.30 | 0.272 | 1.159", "0.50 | 4.40 | 0.402 | 0.890", "0.62 | 5.50 | 0.552 | 0.584", "0.75 | 6.61 | 0.749 | 0.295", "0.88 | 7.71 | 1.027 | 0.082", "1.00 | 8.81 | 1.417 | 0.000", "1.17 | 10.28 | 2.156 | 0.177", "1.30 | 11.49 | (2.933) | 0.620", "1.45 | 12.76 | (3.930) | 1.413", "1.60 | 14.06 | – | 2.609"]}, "host_crystal": {"primitive_cell_Å": ["4.9192 0.0000 0.0000", "-2.4596 4.2602 0.0000", "0.0000 0.0000 5.4160"], "supercell_matrix": [[-2, 1, 0], [-2, -3, 0], [2, 1, 2]], "nearest_image_Å": 13, "means_over_directions_in_r²SCAN": {"optical_permittivity": 2.4, "static_permittivity": 4.5, "mean_longitudinal_optical_phonon_meV": 124}, "masses_of_one_band_and_valley_in_HSE06": {"electron": {"density_of_states": 0.49, "harmonic_mean": 0.49}, "hole": {"density_of_states": 4.2, "harmonic_mean": 3.0}}}, "notes_on_the_results": {"notes_with_values_in_HSE06_unless_they_name_another_method": ["This P_Si–P_Si(-1) lies 0.26 eV above the lowest that was found at that charge, and so is metastable. The level between the two charges' lowest states is at 5.87 eV from the valence band's edge.", "P_Si–P_Si(-1) is never the lowest charge (a negative U), by at least 1.01 eV: 0 and -2 are equal at 6.88 eV from the valence band's edge.", "In HSE06, DD-r²SCAN, HISS and r²SCAN an atom moves by over 0.6 Å, so one straight vibration describes the change only roughly.", "In DD-r²SCAN and HISS the level stops moving along the line before it reaches the conduction band. An excited state, which an extended curve may follow, or other motions could still take it there, so this doesn't show that electrons are captured slowly.", "A level that involves a strongly relaxed state can depend on the cell. "]}, "run_times": ["HSE06 relaxation and search for lower electronic states in our DFT code, 4 runs (144 atoms): 17 to 28 s each on one H100.", "HSE06 in our DFT code: both charges' relaxations, the points of both curves, and the searches for lower electronic states (144 atoms): 139 s on one H100.", "HSE06 relaxation of the perfect supercell, and band edges in the primitive cell, in our DFT code (144 atoms): 15 s on one H200.", "HSE06 electron–phonon couplings with the band edges in our DFT code (144 atoms): 100 s on one H100.", "DD-r²SCAN in our DFT code: both charges' relaxations, the points of both curves, and the searches for lower electronic states (144 atoms): 224 s on one H100.", "DD-r²SCAN relaxation of the perfect supercell, and band edges in the primitive cell, in our DFT code (144 atoms): 14 s on one H200.", "HISS in our DFT code: both charges' relaxations, the points of both curves, and the searches for lower electronic states (144 atoms): 193 s on one H100.", "HISS relaxation of the perfect supercell, and band edges in the primitive cell, in our DFT code (144 atoms): 24 s on one H200.", "r²SCAN in our DFT code: both charges' relaxations, the points of both curves, and the searches for lower electronic states (144 atoms): 729 s on 32 vCPUs (AMD EPYC 9755).", "r²SCAN relaxation of the perfect supercell, and band edges in the primitive cell, in our DFT code (144 atoms): 10 s on 32 vCPUs (AMD EPYC)."]}